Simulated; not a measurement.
{"formula": "KZnP", "space_group": "P6_3/mmc", "property": "barrier to an ion's migration", "of": {"ion": "K", "charge": 1, "mechanism": "vacancy", "path": "the easiest"}, "method": {"name": "HSE06 in a supercell, on paths from nudged elastic bands in the learned potential PET-MAD", "program": "The DFT code, with UPET 0.3.1 and ASE 3.30 for the paths", "known_error": "In our tests on 21 barriers of charged defects in insulators, nearly all of them vacancies, HSE06 missed the measured one by 0.16 eV on average and was too low in 17, where r²SCAN missed by 0.13 eV."}, "notes": ["The barrier is the least energy, above the lowest form of one isolated vacancy, at which the hops that were found join into an endless path. The energy to make the vacancy, its binding to other defects, and zero-point motion are left out.", "The supercell has 54 atoms and repeats every 12.2 Å, with the crystal's lattice held. The vacancy is made by removing K⁺, against a uniform background charge, so no polaron goes with it. The lattice is r²SCAN's, and HSE06's own could give another barrier. The potential has no notion of charge, so its own energies may be those of another charge.", "The potential's own figures, the neighbours at the saddle and the size corrections come from structures that the learned potential PET-MAD relaxed and DFT didn't. The potential was trained on r²SCAN, and has no notion of charge.", "Each energy has its own size correction, for the strain between the defect and its periodic copies, which the potential finds in a cell of 324 atoms.", "HSE06 samples the supercell's whole zone with one special k-point.", "Fixed settings of the search for hops, unless a run says otherwise: BFGS relaxes the defect's forms to 0.015 eV/Å or for 150 steps, whichever comes first. Each hop is first relaxed halfway along, in up to 5 of the roomiest ways past the atoms in between. Only hops that may bear on a barrier, and a few more, get a band, by one of those ways. Another way gets one only if its middle lies below that band's top, so a lower way can be missed. A band starts with 5 to 9 images between its ends, and has springs of 1 eV/Å² and the improved tangent. FIRE moves it to 0.3 eV/Å or for 25 steps, and then, with its top image climbing and looser limits for the others, to 0.04 eV/Å or for 80 steps. A band that passes a resting place is split there. A top image that hasn't settled is then moved on its own, by BFGS. A hop is given up if its ends relax to other places, if over 0.12 eV/Å is left on its top image, or if an atom jumps over 2.2 Å between images. In a larger cell BFGS relaxes each form and saddle to 0.01 eV/Å or for 110 steps, with a saddle kept from moving along its unstable mode, or along its band if none is found. It counts as lost there if its fastest atom's distance to one of its 4 nearest neighbours changes by over 0.3 Å. Any band still running 120 minutes into the search is stopped, and so is any relaxation at 180 minutes.", "Fixed settings of the denser bands in PET-MAD: up to 12 hops that still have no saddle, and may decide the easiest path or the barrier that was asked for, get such bands from two starts, and keep the lower. Those have 7 to 35 images between their ends, whatever number the run has set, and springs of 5 eV/Å². FIRE moves them whole for up to 250 steps, and only then do their top images climb, by BFGS. They are given up 220 minutes into the search, and in this potential the search's other two limits on time are 180 minutes longer than usual.", "Fixed settings of DFT's correction of a hop: it takes up to 10 quasi-Newton steps, which start from the potential's force constants and move no atom over 0.2 Å. They end once the next is predicted to change the energy by under 0.02 eV, or 0.06 after the last that is allowed, and that change is added. A saddle whose first forces reach 0.15 eV/Å (rms) is also tested by a step off it, if any step is left. HSE06 takes its own such steps after the semilocal functional's, from that one's geometry and force constants wherever it has settled the cell.", "The remaining notes are on the crystal's structure and ground state.", "The gap in r²SCAN is typically 20 to 30% too narrow, by our tests."], "caution": "Some of these results are doubtful; see the notes after them.", "values": {"barrier_eV": 0.68, "path_crosses_the_crystal": "in the ab plane", "hops_calculated_in_DFT": [{"between": "two K sites", "length_Å": 4.06, "direction": "along a", "saddle_above_the_lowest_form_eV": 0.68}], "neighbours_of_the_moving_ion": {"at_the_limiting_saddle": "2 Zn at 2.99 Å and 2 P at 3.10 Å", "nearest_other_atom_there": "K at 3.54 Å", "nearest_Zn_there_had_they_not_moved": "2.79 Å", "nearest_Zn_when_it_is_on_its_lattice_site": "6 at 3.45 Å"}, "size_correction_in_the_barrier_eV": -0.04, "by_the_learned_potential_alone": {"barrier_eV": 0.73, "energies_along_the_limiting_hop_without_size_correction_eV": [0.0, 0.14, 0.43, 0.67, 0.77, 0.67, 0.42, 0.14, 0.0], "limiting_hop_bows_by_Å": 0.0}}, "structure": {"cell": {"a": 4.061, "c": 10.148}, "sites": [["K", "2a", 0, 0, 0], ["Zn", "2c", "1/3", "2/3", 0.25], ["P", "2d", "1/3", "2/3", 0.75]], "relaxed_in": "r²SCAN", "starting_structure": "a measured one from the Crystallography Open Database"}, "ground_state": {"method": "r²SCAN", "program": "dft", "energy_above_hull_meV_per_atom": 0, "magnetic_order": "none"}, "notes_on_the_results": {"notes": ["For the vacancy and the saddle, DFT's energy is that of a structure which the potential relaxed and DFT didn't, since DFT's forces on it were already small.", "For comparison, r²SCAN by the DFT code puts the limiting saddle 0.70 eV above the same form of the vacancy, with the same correction for the cell's size, where HSE06 has 0.68. r²SCAN's forces were already small for the vacancy and the saddle, which it left as the potential had relaxed them.", "On the vacancy and the saddle as the potential had relaxed them, HSE06 found forces of 0.04 and 0.03 eV/Å (rms), for which the change from relaxing, under 0.02 eV, was only estimated.", "In the supercell the potential has 0.77 eV for the saddle that limits its own easiest path, and on the same structures, with no atom moved, a second potential, PET-OMat, has 0.74 eV.", "The search follows a limited number of forms and hops, and can miss a lower path. Of 2 candidate hops, 1 was followed to a saddle."]}, "run_times": {"this_property": ["HSE06 single point, 3 runs: from 7 s (6 atoms, 50 k-points) to 68 s (53 atoms, 1 k-point, charged cell) on 16 vCPUs (Intel Xeon), summing to 2.2 min.", "r²SCAN single point, 3 runs: from 6 s (6 atoms, 50 k-points) to 25 s (53 atoms, 1 k-point, charged cell) on 4 vCPUs (Intel Xeon), summing to 55 s.", "The learned potential PET-MAD, relaxations and nudged elastic bands for a vacancy's hops, then single points of the smaller cell in PET-OMat (53 atoms, at least 1 path, minima and saddles relaxed again with 323 atoms): 46 s on 16 vCPUs (Intel Xeon).", "The learned potential PET-MAD, finite-difference Hessian to precondition DFT's steps, 2 runs (53 atoms): 55 to 58 s each on 4 vCPUs (AMD EPYC).", "Together these used 58 vCPU-minutes."]}}